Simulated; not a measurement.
{"formula": "NaLi2Fe(CO3)(PO4)", "space_group": "P2_1", "property": "magnetic ground state among collinear orders", "method": {"name": "r²SCAN+U (U = 2.5 eV on Fe)", "program": "dft", "known_error": "On oxides and halides with a U in our tests, it told rightly whether a magnet has a net moment or is an antiferromagnet in 158 of 184, missed measured ordered moments by 0.3 μB on average, and gave an order to 10 of 11 that really have none. Its competing phases and elements may have used any of our builds. Put on one zero, their energies agreed within 0.13 meV per atom in nine of ten, but about one magnetic run in fifty ended in another state."}, "notes": ["The moments are spins alone, and a site's is that within a sphere whose radius is about 0.4 of its atom's shortest bond.", "In our tests on oxides, the gap in r²SCAN with a U missed measured ones by 0.5 eV on average, and was about as often too wide as too narrow."], "caution": "Some of these results are doubtful; see the notes after them.", "values": {"magnetic_order": "antiferromagnetic", "kind_of_order_is_decided_in_this_method": true, "net_moment_μB_per_formula_unit": 0.0, "site_moments_μB": {"Fe": [3.46, -3.46]}, "list_of_orders": [{"order": "the ground state's order (spins opposed in half of the Fe–Fe pairs at 4.95 Å, half at 5.01 Å, none at 5.04 Å and half at 6.71 Å)", "energy_meV_per_magnetic_atom": -2.3}, {"order": "spins opposed in half of the Fe–Fe pairs at 4.95 Å, half at 5.01 Å, all at 5.04 Å and half at 6.71 Å", "energy_meV_per_magnetic_atom": -2.2}, {"order": "spins opposed in all of the Fe–Fe pairs at 4.95 Å, all at 5.01 Å, none at 5.04 Å and all at 6.71 Å", "energy_meV_per_magnetic_atom": -0.5}, {"order": "spins opposed in all of the Fe–Fe pairs at 4.95 Å, all at 5.01 Å, none at 5.04 Å and none at 6.71 Å", "energy_meV_per_magnetic_atom": -0.5}, {"order": "parallel spins", "energy_meV_per_magnetic_atom": 0}]}, "structure": {"cell": {"a": 5.044, "b": 6.482, "c": 8.533, "beta": 96.24}, "sites": [["Na", "2a", 0.2281, 0, 0.2681], ["Li", "2a", 0.2249, 0.4731, 0.2749], ["Li", "2a", 0.2999, 0.7459, 0.8984], ["Fe", "2a", 0.2868, 0.2275, 0.6658], ["C", "2a", 0.1691, 0.2367, 0.9575], ["P", "2a", 0.2302, 0.7353, 0.5927], ["O", "2a", -0.003, 0.2122, 0.8344], ["O", "2a", 0.0756, 0.2651, 0.4358], ["O", "2a", 0.0891, 0.26, 0.0938], ["O", "2a", 0.295, 0.5446, 0.6996], ["O", "2a", 0.3454, 0.7192, 0.4354], ["O", "2a", 0.3554, 0.9157, 0.6953], ["O", "2a", 0.4172, 0.2378, 0.9364]], "relaxed_in": "r²SCAN+U (U = 2.5 eV on Fe)", "starting_structure": "a calculated one from the Materials Project"}, "ground_state": {"method": "r²SCAN+U", "program": "dft", "energy_above_hull_meV_per_atom": 33}, "notes_on_the_results": {"notes": ["By their coarse meshes of k-points, the list's energies can be several meV off.", "Spins are opposed in half of the Fe–Fe pairs at 4.95 Å and in half at 5.01 Å.", "This is the lowest state found from 11 collinear starts. The list's distances and energies, per Fe, are from rougher runs with fewer k-points, on the structure relaxed from parallel spins. With the full k-points, and relaxed only where that promised a gain, this state lies 2.3 meV per Fe below parallel spins. Relaxing this order promised next to no gain, so its structure is the one to which the parallel start relaxed. The list leaves out further states, from −0.4 up.", "The electrons with a U may settle in several states, and this is the lowest that a search found in this cell."]}}